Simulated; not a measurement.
{"formula": "BaPd", "space_group": "Cmcm", "property": "Seebeck coefficient against doping and temperature", "of": {"carriers": "holes"}, "method": {"name": "Boltzmann equation at a constant relaxation time, on r²SCAN's bands with spin–orbit coupling", "program": "The DFT code and BoltzTraP2 26.3.1", "known_error": "In our tests on six undoped semimetals at 300 K, it had the wrong sign in four, and missed the measured coefficients by 9 to 177 μV/K. In later tests with the DFT code on ScAs and WSi₂, whose bands overlap by over 1 eV, it had the right signs, and missed their small coefficients by up to 7 μV/K. Our only test on a doped crystal whose bands overlap by over 0.1 eV in r²SCAN was Cu₃SbSe₄, which is really a semiconductor, and there it missed measured coefficients by up to 340 μV/K."}, "notes": ["BoltzTraP2 interpolated the bands from 811 k-points that symmetry leaves distinct, and misses further points near the edges by about 2 meV.", "Each mass is that of one parabolic band with as many holes and the same conductivity or Seebeck coefficient. Those are of the holes alone, and count the undoped crystal's own among them.", "The values without an axis are for grains of all orientations side by side.", "While one sign of carrier conducts, the coefficient depends on how the relaxation time changes with energy, and not on its length. The second set of values has scattering in proportion to the density of states, which in doped crystals missed measurements by more, nearly always falling short, and sometimes had the wrong sign. Among undoped semimetals it had the measured sign in CoSi, NbP, NbAs, TaAs and ScAs, but on r²SCAN's bands not in Fe₂VAl.", "Doping only moves the Fermi level in the static crystal's bands, which is crude at 10²¹ per cm³. Phonon drag and polarons are left out, and whether the crystal can be so doped or so heated isn't calculated.", "The remaining notes are on the crystal's structure and ground state.", "A real form can lie above another if it is made at high pressure or temperature. DFT can also misrank two forms, as r²SCAN puts rutile above anatase, and hcp Co above bcc."], "caution": "Some of these results are doubtful; see the notes after them.", "structure": {"cell": {"a": 4.426, "b": 11.829, "c": 4.679}, "sites": [["Ba", "4c", 0, 0.1376, 0.25], ["Pd", "4c", 0, 0.431, 0.25]], "relaxed_in": "r²SCAN", "starting_structure": "a calculated one from the Materials Project"}, "values": {"net_doping_per_cm3": [1e+18, 1e+19, 1e+20, 1e+21], "seebeck_coefficient_microvolt_per_K": {"300 K": [28, 29, 33, 30], "600 K": [21, 22, 33, 54], "900 K": [6, 7, 17, 60]}, "seebeck_coefficient_with_scattering_by_density_of_states_microvolt_per_K": {"300 K": [-6, -6, -1, -4], "600 K": [-16, -16, -13, -9], "900 K": [-23, -22, -22, -17]}, "seebeck_coefficient_by_axis_microvolt_per_K": {"a": {"300 K": [5, 6, 17, 39], "600 K": [-8, -6, 9, 67], "900 K": [-18, -16, -4, 68]}, "b": {"300 K": [-11, -11, -8, 21], "600 K": [-33, -32, -25, 25], "900 K": [-52, -51, -46, 7]}, "c": {"300 K": [59, 59, 56, 28], "600 K": [63, 64, 70, 56], "900 K": [48, 49, 58, 72]}}, "conductivity_over_relaxation_time_1e18_per_ohm_m_s": {"300 K": [46, 46, 51, 93], "600 K": [53, 53, 56, 90], "900 K": [65, 65, 66, 89]}, "conductivity_over_relaxation_time_by_axis_1e18_per_ohm_m_s": {"a": {"300 K": [30, 30, 31, 60], "600 K": [38, 38, 38, 61], "900 K": [49, 49, 49, 63]}, "b": {"300 K": [37, 37, 36, 38], "600 K": [42, 42, 40, 41], "900 K": [49, 49, 48, 44]}, "c": {"300 K": [71, 72, 84, 180], "600 K": [80, 80, 88, 170], "900 K": [96, 96, 100, 160]}}, "undoped_seebeck_coefficient_microvolt_per_K": {"300 K": 28, "600 K": 21, "900 K": 6}, "undoped_seebeck_coefficient_with_scattering_by_density_of_states_microvolt_per_K": {"300 K": -6, "600 K": -16, "900 K": -23}, "undoped_seebeck_coefficient_by_axis_microvolt_per_K": {"a": {"300 K": 5, "600 K": -8, "900 K": -18}, "b": {"300 K": -11, "600 K": -33, "900 K": -52}, "c": {"300 K": 59, "600 K": 63, "900 K": 48}}, "undoped_conductivity_over_relaxation_time_1e18_per_ohm_m_s": {"300 K": 46, "600 K": 53, "900 K": 65}, "undoped_conductivity_over_relaxation_time_by_axis_1e18_per_ohm_m_s": {"a": {"300 K": 30, "600 K": 38, "900 K": 50}, "b": {"300 K": 37, "600 K": 42, "900 K": 50}, "c": {"300 K": 70, "600 K": 80, "900 K": 96}}, "undoped_carriers_of_each_sign_per_cm3": {"300 K": 1.5e+20, "600 K": 2.1e+20, "900 K": 3.2e+20}, "fermi_level_below_the_valence_band_top_eV": {"300 K": [0.09, 0.09, 0.11, 0.25], "600 K": [0.08, 0.08, 0.1, 0.23], "900 K": [0.06, 0.07, 0.08, 0.21]}, "conductivity_mass_in_electron_masses": {"300 K": [0.17, 0.17, 0.19, 0.31], "600 K": [0.22, 0.22, 0.23, 0.34], "900 K": [0.3, 0.3, 0.3, 0.4]}, "seebeck_mass_in_electron_masses": {"300 K": [1.0, 1.0, 1.1, 1.2], "600 K": [1.1, 1.1, 1.1, 1.2], "900 K": [1.2, 1.2, 1.2, 1.3]}, "highest_power_factor_over_relaxation_time_1e10_W_per_m_K2_s": {"300 K": 8.1, "600 K": 26, "900 K": 32}, "doping_at_that_power_factor_per_cm3": {"300 K": 1e+21, "600 K": 1e+21, "900 K": 1e+21}, "seebeck_coefficient_at_that_power_factor_microvolt_per_K": {"300 K": 30, "600 K": 54, "900 K": 60}, "overlap_of_these_bands_eV": 0.25}, "ground_state": {"method": "r²SCAN", "program": "dft", "energy_above_hull_meV_per_atom": 9, "magnetic_order": "none"}, "notes_on_the_results": {"notes": ["The undoped crystal's own electrons and holes change the coefficient by 10 μV/K or more up to 10²⁰ per cm³ at 300 K, up to 10²¹ at 600 K and up to 10²¹ at 900 K, and the second set's often at heavier doping and lower temperature too. Those values hang on the overlap, and on giving electrons and holes the same relaxation time.", "The bands have an overlap of 0.25 eV, against an overlap of 0.31 eV without spin–orbit coupling. A narrow gap or an overlap can change much with the method, and these results with it.", "Within 0.3 eV of their top, the valence bands have maxima at a point near k = (0, 0.42, 0.33) (4 valleys), at a point near k = (0.4, 1, 0) (2 valleys, 0.02 eV lower) and at a point near k = (0.36, 0.01, 0.14) (4 valleys, 0.28 eV lower). Here k is in the reciprocal axes of the conventional cell. Valleys with a barrier of under 15 meV between them count as one.", "If the real crystal has a gap, even HSE06 may leave it too narrow or closed, since the structure was relaxed without one, which can move the bonds that set it.", "The undoped values hang on the overlap, and the coefficient above all on the assumption that electrons and holes have the same relaxation time. At 300, 600 and 900 K the two sets disagree even in its sign, so the bands alone don't settle it.", "The highest power factor is sought among the dopings of 10¹⁷ to 10²¹ per cm³ that give the coefficient the carriers' own sign, and leave the Fermi level within 0.5 eV of the overlap. At 300, 600 and 900 K it is still rising at one of those limits. At 300, 600 and 900 K its coefficient is under 100 μV/K in size, so the carriers' own conduction of heat would leave a poor thermoelectric.", "The remaining notes are on the crystal's structure and ground state.", "The crystal lies 9 meV per atom above another structure of this formula, one from the Materials Project in space group P6_3/mmc."]}, "run_times": {"this_property": ["r²SCAN+SOC single point with band energies, 4 runs (4 atoms, 480 k-points): from 17 s (bands at 70 k-points) to 26 s (bands at 263 k-points) on 16 vCPUs (AMD EPYC), summing to 84 s.", "BoltzTraP2, band interpolation and Boltzmann transport (4 atoms, 5 bands, 811 irreducible k-points): 33 s on 4 vCPUs (Intel Xeon).", "BoltzTraP2, band interpolation and search for valleys (4 atoms, 5 bands, 811 irreducible k-points): 28 s on 4 vCPUs (Intel Xeon).", "Together these used 26 vCPU-minutes."]}}